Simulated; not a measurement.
{"material": "Pm-3m ZrRu(100) on Fm-3m YSe(100)", "family": "joints between two conductors", "design": {"substrate": "YSe", "film": "ZrRu", "fit": 1}, "method": "One abrupt interface between two stoichiometric slabs in vacuum, at 0 K, with the film strained to the substrate. Indices are on the axes of each space group's standard setting. Each crystal was relaxed beforehand in r²SCAN+rVV10 in VASP. The learned potential PET-MAD ranked its faces and endings, and with D3 chose the arrangement, and but for magnetic metals and some other magnets set the film's thinning and inner displacements and each slab's far face, which DFT holds as they are. r²SCAN+rVV10 in our DFT code (PAW, 480 eV, dipole correction) relaxed up to 6 Å on each side of the interface, and the same atoms of each slab alone, for up to three pairs of endings. The values are those of the pair with the highest work of separation less the cost of its two cuts, which is the potential's less what the bare slabs gain in DFT.", "check_against_measurements": {"summary": "The works were compared with published values for 30 pairs. The 6 pairs of solid elements, whose values rest on estimated surface energies, were 0.27 J/m² off (root mean square), but the 24 of a metal on a carbide, nitride or boride, mostly measured as liquid drops and then raised by 28% (the median by which the solid metals' calculated surface energies exceed their liquids' measured surface tensions), were 1.3 J/m² too high on average, and their differences hardly beat predicting none (1.15 against 1.26 J/m²). The work functions of 41 faces, nearly all of elements, were 0.31 eV off, and 0.11 eV too low on average. Works between other compounds, and the distance, are unchecked. About a fifth of the library was added after this comparison: most of its magnets, ordered alloys and semimetals, every crystal of over 24 atoms, and those with Pr, Nd or a noble gas.", "properties": {"work of separation": {"bar": "missed, with an error in a change of 1.18 J/m², against a bar of 0.45 and 1.44 for predicting no change", "least_change_taken_as_resolved": "1.45 J/m²"}, "contact potential": {"bar": "missed, with an error in a change of 0.41 eV, against a bar of 0.30 and 0.82 for predicting no change", "least_change_taken_as_resolved": "0.45 eV"}}}, "warnings": ["Nothing tests how far the two crystals would react in time, or whether this interface could be grown. Other faces, endings or oxygen contents can give very different values."], "substrate": {"formula": "YSe", "space_group": "Fm-3m", "lattice_lengths_A": [5.742, 5.742, 5.742], "face": "(100)", "cells_in_the_ending": 1, "outer_planes_before_relaxing": "YSe, YSe at 2.9 Å", "on_the_relaxed_bare_face": "each element's outermost atom lies at a depth of 0.0 Å for Se and 0.5 Å for Y", "bare_work_function_eV": 2.72}, "film": {"formula": "ZrRu", "space_group": "Pm-3m", "lattice_lengths_A": [3.254, 3.254, 3.254], "face": "(100)", "cells_in_the_ending": 1, "outer_planes_before_relaxing": "Ru, Zr at 1.6 Å", "on_the_relaxed_bare_face": "each element's outermost atom lies at a depth of 0.0 Å for Ru and 1.3 Å for Zr", "note": "The lattice lengths are the unstrained crystal's, and the bare levels the strained film's.", "bare_work_function_eV": 4.03}, "fit": "8 cells of ZrRu(100) on 5 of YSe(100), with [01-1] along [01-3], in 82.4 Å² and 114 atoms; the film is strained by −1.4% and −1.4% in the plane and +0.7% along its normal", "values": {"work_of_separation_J_per_m2": 2.54, "shortest_distance_across_A": 2.49, "contact_potential_eV": 1.31}, "standard_errors": {}, "definitions": {"work_of_separation_J_per_m2": "The energy to part the interface into two relaxed slabs, with the film still strained.", "shortest_distance_across_A": "The shortest distance between an atom of the substrate and one of the film.", "contact_potential_eV": "The film's work function less the substrate's, on the bare faces that join."}, "search": ["the learned potential PET-MAD, with D3's dispersion, relaxed 32 placings of 2 pairs of endings, and has a work of separation of 2.78 J/m² for this one", "YSe ends, before relaxing and in one cell of its face, in YSe, YSe at 2.9 Å", "ZrRu ends, before relaxing and in one cell of its face, in Ru, Zr at 1.6 Å"], "other_endings": ["in the same DFT with ZrRu ending in Zr, Ru at 1.6 Å, which ranks 0.75 J/m² behind: contact potential +1.60 eV and work of separation 1.64 J/m², with a bare work function of 4.31 eV for ZrRu and Zr–Se nearest across (its joined cell's furthest atom, of Se, moved 0.58 Å)"], "bonding": "shortest distance across 2.49 Å (Ru–Se, the film's atom first); contacts within 1.17 times their covalent radii and 0.7 Å of both atoms' shortest: Ru–Se 8.5 per nm² at 2.49–2.76 Å, Ru–Y 13.3 per nm² at 2.59–3.25 Å, Zr–Y 1.2 per nm² at 3.49 Å", "structure": {"cell_A": [[4.06, 8.12, 0.0], [-8.12, 4.06, 0.0], [0.0, 0.0, 38.4]], "symbols": "Y Se Y Se Y Se Y Se Y Se Y Se Y Se Y Se Y Se Y Se Y Se Y Se Y Se Y Se Y Se Y Se Y Se Y Se Y Se Y Se Y Se Y Se Y Se Y Se Y Se Zr Ru Zr Ru Zr Ru Zr Ru Zr Ru Zr Ru Zr Ru Zr Ru Zr Ru Zr Ru Zr Ru Zr Ru Zr Ru Zr Ru Zr Ru Zr Ru Zr Ru Zr Ru Zr Ru Zr Ru Zr Ru Zr Ru Zr Ru Zr Ru Zr Ru Zr Ru Zr Ru Zr Ru Zr Ru Zr Ru Zr Ru Zr Ru", "substrate_atoms": 50, "positions_from_the_learned_potential_A": [[-4.06, 4.06, 6.91], [-2.03, 6.09, 6.52], [-2.03, 6.08, 9.49], [-4.06, 4.06, 9.64], [-4.06, 4.06, 12.43], [-2.03, 6.09, 12.43], [-2.04, 6.08, 15.18], [-4.07, 4.04, 15.4], [-3.85, 3.97, 18.56], [-2.08, 6.16, 17.94], [-4.06, 8.12, 6.91], [-2.03, 10.15, 6.52], [-2.03, 10.14, 9.49], [-4.06, 8.12, 9.64], [-4.06, 8.12, 12.43], [-2.03, 10.15, 12.43], [-2.04, 10.13, 15.32], [-4.08, 8.13, 15.35], [-4.16, 8.04, 18.35], [-2.03, 10.08, 18.32], [-4.06, 12.18, 6.91], [-6.09, 6.09, 6.52], [-6.09, 6.08, 9.49], [-4.06, 12.18, 9.64], [0.0, 0.0, 12.43], [-6.09, 6.09, 12.43], [-6.08, 6.08, 15.29], [-8.1, 4.06, 15.35], [-8.03, 4.05, 18.34], [-6.11, 6.09, 18.28], [-0.0, 4.06, 6.91], [2.03, 6.09, 6.52], [2.03, 6.08, 9.49], [-0.0, 4.06, 9.64], [-0.0, 4.06, 12.43], [2.03, 6.09, 12.43], [2.02, 6.12, 15.25], [0.02, 4.07, 15.37], [-0.06, 4.26, 18.53], [2.03, 6.16, 18.1], [-0.0, 8.12, 6.91], [-2.03, 2.03, 6.52], [-2.03, 2.02, 9.49], [-0.0, 8.12, 9.64], [0.0, 8.12, 12.43], [-2.03, 2.03, 12.43], [-2.0, 2.04, 15.22], [-0.01, 8.14, 15.34], [-0.02, 8.14, 18.37], [-1.9, 1.99, 18.02], [-2.29, 10.92, 31.88], [-0.26, 9.9, 30.28], [-2.28, 10.92, 28.59], [-0.26, 9.91, 26.95], [-2.28, 10.92, 25.33], [-0.26, 9.9, 23.71], [-2.27, 10.95, 22.09], [-0.37, 9.99, 20.51], [-4.32, 6.86, 31.88], [-2.29, 5.84, 30.28], [-4.31, 6.86, 28.59], [-2.29, 5.85, 26.95], [-4.31, 6.86, 25.28], [-2.28, 5.85, 23.66], [-4.27, 6.88, 21.94], [-2.26, 5.88, 20.44], [-1.27, 7.88, 31.88], [0.76, 6.86, 30.28], [-1.27, 7.88, 28.59], [0.76, 6.86, 26.95], [-1.27, 7.87, 25.28], [0.76, 6.85, 23.68], [-1.23, 7.85, 21.93], [0.9, 6.72, 20.48], [1.77, 8.89, 31.88], [3.8, 7.87, 30.28], [1.78, 8.89, 28.59], [3.8, 7.88, 26.95], [1.77, 8.89, 25.29], [3.8, 7.88, 23.77], [1.71, 8.9, 21.98], [3.77, 7.87, 20.8], [-3.3, 3.82, 31.88], [-1.27, 2.8, 30.28], [-3.3, 3.82, 28.59], [-1.27, 2.8, 26.95], [-3.3, 3.82, 25.29], [-1.28, 2.8, 23.69], [-3.31, 3.84, 21.96], [-1.37, 2.71, 20.48], [-0.26, 4.83, 31.88], [1.77, 3.81, 30.28], [-0.25, 4.83, 28.59], [1.77, 3.82, 26.95], [-0.26, 4.83, 25.28], [1.78, 3.81, 23.7], [-0.26, 4.8, 21.93], [1.83, 3.7, 20.5], [2.79, 5.85, 31.88], [-3.3, 8.89, 30.28], [2.79, 5.85, 28.59], [-3.3, 8.89, 26.95], [2.79, 5.84, 25.31], [-3.3, 8.88, 23.71], [2.79, 5.79, 22.03], [-3.18, 9.05, 20.58], [0.76, 1.79, 31.88], [-5.33, 4.83, 30.28], [0.76, 1.79, 28.59], [-5.33, 4.83, 26.95], [0.76, 1.79, 25.31], [-5.32, 4.84, 23.72], [0.74, 1.81, 22.04], [-5.45, 4.91, 20.56]], "relaxed_positions_A": [[-4.06, 4.06, 6.91], [-2.03, 6.09, 6.52], [-2.03, 6.08, 9.49], [-4.06, 4.06, 9.64], [-4.06, 4.06, 12.43], [-2.03, 6.09, 12.43], [-2.02, 6.1, 15.26], [-4.04, 4.07, 15.37], [-3.88, 3.98, 18.45], [-2.07, 6.19, 18.0], [-4.06, 8.12, 6.91], [-2.03, 10.15, 6.52], [-2.03, 10.14, 9.49], [-4.06, 8.12, 9.64], [-4.06, 8.12, 12.43], [-2.03, 10.15, 12.43], [-2.02, 10.17, 15.44], [-4.05, 8.15, 15.31], [-4.14, 8.15, 18.23], [-2.0, 10.09, 18.37], [-4.06, 12.18, 6.91], [-6.09, 6.09, 6.52], [-6.09, 6.08, 9.49], [-4.06, 12.18, 9.64], [0.0, 0.0, 12.43], [-6.09, 6.09, 12.43], [-6.06, 6.1, 15.41], [-8.09, 4.09, 15.3], [-7.92, 4.12, 18.2], [-6.04, 6.15, 18.32], [-0.0, 4.06, 6.91], [2.03, 6.09, 6.52], [2.03, 6.08, 9.49], [-0.0, 4.06, 9.64], [0.0, 4.06, 12.43], [2.03, 6.09, 12.43], [2.06, 6.14, 15.39], [0.04, 4.1, 15.37], [-0.01, 4.29, 18.46], [2.08, 6.26, 18.23], [-0.0, 8.12, 6.91], [-2.03, 2.03, 6.52], [-2.03, 2.02, 9.49], [-0.0, 8.12, 9.64], [0.0, 8.12, 12.43], [-2.03, 2.03, 12.43], [-1.99, 2.07, 15.3], [0.02, 8.15, 15.32], [0.03, 8.19, 18.29], [-1.85, 2.04, 18.07], [-2.32, 10.88, 31.84], [-0.29, 9.87, 30.24], [-2.32, 10.89, 28.55], [-0.29, 9.87, 26.91], [-2.32, 10.88, 25.28], [-0.29, 9.87, 23.67], [-2.32, 10.93, 22.01], [-0.39, 9.96, 20.51], [-4.35, 6.82, 31.84], [-2.32, 5.81, 30.24], [-4.35, 6.83, 28.55], [-2.32, 5.81, 26.91], [-4.34, 6.82, 25.25], [-2.31, 5.81, 23.64], [-4.31, 6.83, 21.92], [-2.28, 5.83, 20.46], [-1.31, 7.84, 31.84], [0.72, 6.82, 30.24], [-1.3, 7.84, 28.55], [0.73, 6.82, 26.91], [-1.3, 7.84, 25.25], [0.72, 6.81, 23.66], [-1.27, 7.82, 21.91], [0.85, 6.67, 20.49], [1.74, 8.86, 31.84], [3.77, 7.84, 30.24], [1.74, 8.86, 28.55], [3.77, 7.84, 26.91], [1.74, 8.86, 25.26], [3.76, 7.84, 23.72], [1.69, 8.85, 21.95], [3.68, 7.79, 20.69], [-3.34, 3.78, 31.84], [-1.31, 2.76, 30.24], [-3.33, 3.78, 28.55], [-1.3, 2.76, 26.91], [-3.33, 3.78, 25.25], [-1.32, 2.76, 23.65], [-3.35, 3.81, 21.91], [-1.41, 2.68, 20.48], [-0.29, 4.8, 31.84], [1.74, 3.78, 30.24], [-0.29, 4.8, 28.55], [1.74, 3.78, 26.91], [-0.29, 4.79, 25.25], [1.74, 3.77, 23.67], [-0.29, 4.75, 21.9], [1.81, 3.67, 20.5], [2.75, 5.81, 31.84], [-3.34, 8.85, 30.24], [2.76, 5.81, 28.55], [-3.33, 8.85, 26.91], [2.76, 5.81, 25.27], [-3.32, 8.84, 23.68], [2.77, 5.76, 21.99], [-3.2, 8.97, 20.58], [0.72, 1.75, 31.84], [-5.36, 4.79, 30.24], [0.73, 1.75, 28.55], [-5.36, 4.79, 26.91], [0.73, 1.75, 25.27], [-5.36, 4.8, 23.67], [0.69, 1.75, 21.97], [-5.48, 4.88, 20.52]], "largest_force_eV_per_A": 0.046}, "run_times": ["structure search with the learned potential PET-MAD and D3 (114 atoms): 112 s on 16 vCPUs (Intel Xeon).", "r²SCAN+rVV10 relaxation of a slab in our DFT code (114 atoms): 1,341 s on 16 vCPUs (Intel Xeon).", "r²SCAN+rVV10 single point of a slab in our DFT code (114 atoms): 1,204 s on 16 vCPUs (AMD EPYC).", "r²SCAN+rVV10 relaxation of a slab in our DFT code, 4 runs (50 to 114 atoms): 44 to 386 s each on 16 vCPUs (AMD EPYC, Intel Xeon).", "r²SCAN+rVV10 single point of a slab in our DFT code, 4 runs (50 to 114 atoms): 52 to 296 s each on 16 vCPUs (AMD EPYC)."]}